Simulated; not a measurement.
{"formula": "Ag3SbF8", "space_group": "C222", "property": "electric field gradients and quadrupole couplings", "method": {"name": "r²SCAN+rVV10", "program": "dft", "known_error": "In our tests on 74 crystals, 83 quadrupole couplings of various elements lay typically 10% from the measured ones, and within 25% four times in five, though small ones can be far off."}, "notes": ["The gradients are for atoms at rest. Vzz is the tensor's principal value of largest size. A coupling is the size of eQVzz/h, for the isotope's tabulated quadrupole moment Q (Stone, IAEA, INDC(NDS)-0833, 2021). A site's number counts its element's sites in the structure's order.", "Spin–orbit coupling is left out, which can move the gradients at and beside Sb. In our tests it moved some heavy elements' by next to nothing, and Bi's in Bi₂Se₃ by over half.", "The remaining notes are on the crystal's structure and ground state.", "r²SCAN+rVV10 puts Cu's and Ag's filled d levels too high, so such a compound's gap is typically 1 to 2 eV too narrow, and can close."], "caution": "Some of these results are doubtful; see the notes after them.", "structure": {"cell": {"a": 5.706, "b": 7.759, "c": 8.963}, "sites": [["Ag", "2a", 0, 0, 0], ["Ag", "4k", 0.25, 0.25, 0.8007], ["Sb", "2d", 0, 0, 0.5], ["F", "4g", 0, 0.2712, 0], ["F", "4h", 0, 0.2425, 0.5], ["F", "8l", 0.2308, -0.0045, 0.6535]], "relaxed_in": "r²SCAN+rVV10", "starting_structure": "a calculated one from the Alexandria database"}, "values": {"sites": {"Ag1": {"Vzz_1e21_V_per_m2": -14.6, "asymmetry": 0.3}, "Ag2": {"Vzz_1e21_V_per_m2": -4.98, "asymmetry": 0.83}, "Sb": {"Vzz_1e21_V_per_m2": -4.61, "asymmetry": 0.87, "Vzz_axis": "along b (towards a neighbouring F)", "isotope": "121Sb", "quadrupole_coupling_size_MHz": 60.5, "highest_NQR_line_MHz": 16.3}, "F1": {"Vzz_1e21_V_per_m2": -9.51, "asymmetry": 0.15}, "F2": {"Vzz_1e21_V_per_m2": 15.4, "asymmetry": 0.2}, "F3": {"Vzz_1e21_V_per_m2": 14.6, "asymmetry": 0.23}}}, "ground_state": {"method": "r²SCAN+rVV10", "program": "dft", "energy_above_hull_meV_per_atom": 129, "magnetic_order": "none"}, "notes_on_the_results": {"notes": ["By Löwdin's projections, Sb's p orbital along the axis of Vzz holds 0.50 electrons, and the two across it 0.49 each on average. These counts move charge from anions to cations, so they compare only between sites with like neighbours, and to about 0.03 electron. In our tests an imbalance of under 0.2 electron followed the gradient poorly.", "Where the asymmetry is near 1, Vzz's sign and axis say little.", "The remaining notes are on the crystal's structure and ground state.", "The crystal's relaxation moved far from the starting structure.", "The crystal's strongest bonds, judged by their lengths, formed layers before its relaxation, and now form a three-dimensional network."]}, "run_times": {"this_property": ["r²SCAN+rVV10 single point with electric field gradients (12 atoms, 240 k-points): 30 s on 4 vCPUs (AMD EPYC).", "r²SCAN+rVV10 single point (12 atoms, 240 k-points): 36 s on 4 vCPUs (AMD EPYC).", "Together these used 4.4 vCPU-minutes."]}}